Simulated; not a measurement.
{"formula": "BePH", "space_group": "C2/m", "property": "electric field gradients and quadrupole couplings", "method": {"name": "r²SCAN+rVV10", "program": "dft", "known_error": "In our tests on 74 crystals, 83 quadrupole couplings of various elements lay typically 10% from the measured ones, and within 25% four times in five, though small ones can be far off."}, "notes": ["The gradients are for atoms at rest. Vzz is the tensor's principal value of largest size. A coupling is the size of eQVzz/h, for the isotope's tabulated quadrupole moment Q (Stone, IAEA, INDC(NDS)-0833, 2021).", "Our tests had no ²H.", "The remaining notes are on the crystal's structure and ground state.", "The gap in r²SCAN+rVV10 is typically 20 to 30% too narrow, by our tests."], "values": {"sites": {"Be": {"Vzz_1e21_V_per_m2": 0.128, "asymmetry": 0.06, "Vzz_axis": "at 52° to its shortest bond (to P)", "isotope": "9Be", "quadrupole_coupling_size_MHz": 0.164, "highest_NQR_line_MHz": 0.082}, "P": {"Vzz_1e21_V_per_m2": 6.15, "asymmetry": 0.0}, "H": {"Vzz_1e21_V_per_m2": 1.76, "asymmetry": 0.02, "isotope": "2H", "quadrupole_coupling_size_MHz": 0.122, "highest_NQR_line_MHz": 0.092}}}, "structure": {"cell": {"a": 5.059, "b": 5.46, "c": 5.518, "beta": 90.7}, "sites": [["Be", "4g", 0, 0.2152, 0], ["P", "4i", 0.2934, 0, 0.7998], ["H", "4i", 0.227, 0, 0.5506]], "relaxed_in": "r²SCAN+rVV10", "starting_structure": "a calculated one from the Alexandria database"}, "ground_state": {"method": "r²SCAN+rVV10", "program": "dft", "energy_above_hull_meV_per_atom": 67, "magnetic_order": "none"}, "run_times": {"this_property": ["r²SCAN+rVV10 single point with electric field gradients (6 atoms, 500 k-points): 10 s on 4 vCPUs (Intel Xeon)."]}}